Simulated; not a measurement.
{"formula": "ZnSiF6", "space_group": "R-3", "property": "infrared spectrum", "method": {"name": "r²SCAN, from the harmonic vibrations at Γ and the Born charges", "program": "dft", "known_error": "In our tests of r²SCAN on 200 measured infrared and Raman lines of 41 crystals, half of the frequencies were within 1.6% and nine in ten within 7%, soft ones worst, but no intensity was compared with a measurement."}, "notes": ["By symmetry, the optical modes are 3Ag + 3Eg, seen in Raman spectra alone; and 4Au + 4Eu, seen in infrared spectra alone.", "Only a few kinds of bond are examined in naming a mode's motion, so it may also stretch others.", "The lines are at their harmonic, transverse frequencies. Stability away from Γ wasn't calculated. Intensities are areas, averaged over directions and for a mole of the formula as it's written. A relative one has the largest as 100, and is null where symmetry forbids the line. Brackets give the direction of the field that is absorbed. Only the main shares of the kinetic energy are given.", "The remaining notes are on the crystal's structure and ground state.", "The gap of a halide in r²SCAN is typically 25 to 35% too narrow, by our tests."], "structure": {"cell": {"a": 4.873, "c": 12.89}, "sites": [["Zn", "3a", 0, 0, 0], ["Si", "3b", 0, 0, 0.5], ["F", "18f", 0.0342, 0.4015, 0.2424]], "relaxed_in": "r²SCAN", "starting_structure": "a calculated one, made by putting other elements into a structure from the Materials Project or the Crystallography Open Database and relaxing it with the learned potential PET-OMat"}, "values": {"infrared_active_lines": 8, "strongest_line_cm-1": 701, "its_intensity_km_per_mol": 1332, "total_intensity_km_per_mol": 2834, "highest_polar_longitudinal_frequency_cm-1": 850, "lines": [{"frequency_cm-1": 131, "symmetry": "Eg", "relative_intensity": null, "raman_active": true, "kinetic_energy": "F 100%", "motion": "turns SiF₆ groups"}, {"frequency_cm-1": 185, "symmetry": "Au (∥ c)", "relative_intensity": 12, "raman_active": false, "kinetic_energy": "Zn 56%, F 43%"}, {"frequency_cm-1": 193, "symmetry": "Eu (⊥ c)", "relative_intensity": 20, "raman_active": false, "kinetic_energy": "Zn 57%, F 41%"}, {"frequency_cm-1": 202, "symmetry": "Ag", "relative_intensity": null, "raman_active": true, "kinetic_energy": "F 100%", "motion": "turns SiF₆ groups"}, {"frequency_cm-1": 266, "symmetry": "Eu (⊥ c)", "relative_intensity": 4, "raman_active": false, "kinetic_energy": "F 91%", "motion": "bends SiF₆ groups"}, {"frequency_cm-1": 315, "symmetry": "Au (∥ c)", "relative_intensity": 5, "raman_active": false, "kinetic_energy": "F 93%", "motion": "bends SiF₆ groups"}, {"frequency_cm-1": 394, "symmetry": "Ag", "relative_intensity": null, "raman_active": true, "kinetic_energy": "F 100%", "motion": "bends SiF₆ groups"}, {"frequency_cm-1": 407, "symmetry": "Eg", "relative_intensity": null, "raman_active": true, "kinetic_energy": "F 100%", "motion": "bends SiF₆ groups"}, {"frequency_cm-1": 468, "symmetry": "Eg", "relative_intensity": null, "raman_active": true, "kinetic_energy": "F 100%", "motion": "stretches Si–F antisymmetrically"}, {"frequency_cm-1": 479, "symmetry": "Au (∥ c)", "relative_intensity": 2, "raman_active": false, "kinetic_energy": "F 64%, Si 30%", "motion": "bends SiF₆ groups"}, {"frequency_cm-1": 497, "symmetry": "Eu (⊥ c)", "relative_intensity": 14, "raman_active": false, "kinetic_energy": "F 65%, Si 31%", "motion": "bends SiF₆ groups"}, {"frequency_cm-1": 701, "symmetry": "Eu (⊥ c)", "relative_intensity": 100, "raman_active": false, "kinetic_energy": "Si 51%, F 49%", "motion": "stretches Si–F antisymmetrically"}, {"frequency_cm-1": 707, "symmetry": "Au (∥ c)", "relative_intensity": 55, "raman_active": false, "kinetic_energy": "Si 55%, F 45%", "motion": "stretches Si–F antisymmetrically"}, {"frequency_cm-1": 708, "symmetry": "Ag", "relative_intensity": null, "raman_active": true, "kinetic_energy": "F 100%", "motion": "stretches Si–F symmetrically"}]}, "ground_state": {"method": "r²SCAN", "program": "dft", "energy_above_hull_meV_per_atom": 0, "magnetic_order": "none"}, "notes_on_the_results": {"notes": ["The Born charges, as means over directions and each element's atoms, are 2.35 for Zn, 3.73 for Si and −1.01 for F. A line's dipole needn't follow from the mean Born charges, since their principal values run from −1.65 to −0.67 for F."]}, "run_times": {"this_property": ["r²SCAN DFPT Γ-point phonons, permittivity and Born charges with their ground state (8 atoms, 100 k-points, further k-points of its own for the field's response): 12 s on 16 vCPUs (AMD EPYC)."]}}